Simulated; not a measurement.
{"formula": "Li2FeSnO4", "space_group": "C2/c", "property": "refractive index and optical absorption", "method": {"name": "r²SCAN+U by independent particles, moved to HSE06's gap, without excitons, local fields, phonons or spin–orbit coupling", "program": "dft", "known_error": "We have no test on magnets, and in our tests on 54 other crystals with direct gaps over 1.2 eV, it missed the refractive index measured below the gap by 3% on average."}, "notes": ["In a magnet one shift for all transitions is crude, and those within an ion's own shell, which colour many such crystals, are missing.", "The onsets share the error of HSE06's gap. In our tests on 44 magnetic insulators of 3d metals, HSE06 missed the measured gap, mostly an edge of absorption, by 0.7 eV on average, and was usually too wide.", "The remaining notes are on the crystal's structure and ground state.", "In our tests on oxides, the gap in r²SCAN with a U missed measured ones by 0.5 eV on average, and was about as often too wide as too narrow.", "r²SCAN+U can choose the wrong magnetic order, or give one to a crystal that really has none."], "caution": "The crystal's structure or ground state is in some doubt; see the notes after the results.", "values": {"refractive_index_at_long_wavelengths": 1.93, "electronic_permittivity": 3.71, "refractive_index_at_589_nm": 1.98, "refractive_index_at_589_nm_by_polarisation": {"at 21° from c": 1.95, "at 64° from a": 1.98, "along b": 1.99}, "birefringence_at_long_wavelengths": 0.033, "birefringence_at_589_nm": 0.044, "abbe_number": null, "onset_of_direct_absorption_at_1_per_μm_eV": 3.25, "onset_above_band_gap_eV": 1.14, "onset_of_direct_absorption_at_10_per_μm_eV": 4.73, "direct_absorption_at_589_nm_per_μm": 0, "efficiency_of_an_ideal_solar_cell_0.5_μm_thick_by_direct_absorption_percent": 5.3}, "structure": {"cell": {"a": 8.416, "b": 8.789, "c": 6.056, "beta": 133.19}, "sites": [["Li", "4a", 0, 0, 0], ["Li", "4c", 0.25, 0.25, 0], ["Fe", "4b", 0, 0.5, 0], ["Sn", "4d", 0.25, 0.25, 0.5], ["O", "8f", 0.0116, 0.2478, 0.0239], ["O", "8f", 0.2428, 0.4825, 0.498]], "relaxed_in": "r²SCAN+U (U = 2.5 eV on Fe)", "starting_structure": "a calculated one from the Materials Project"}, "ground_state": {"method": "r²SCAN+U", "program": "dft", "energy_above_hull_meV_per_atom": 35, "magnetic_order": "antiferromagnetic"}, "notes_on_the_results": {"notes": ["Every transition is moved up by 0.42 eV, which makes the least direct gap 2.11 eV, as in HSE06. That is also its band gap.", "The transition across r²SCAN+U's least direct gap is forbidden or nearly so: its Kane energy 2|p|²/m is under 0.01 eV. The first transition at that point whose mean Kane energy is 1 eV or more lies 2.20 eV higher.", "Direct absorption that is under 1 per μm, but can still matter in a thick piece, begins at the least direct gap of 2.11 eV.", "Some polarisation reaches 1 per μm at 3.07 eV, and at 4.01 eV all of them do, a spread of 0.95 eV. The first polarisation lies at 54° from c and the last at 18° from c, 72° apart.", "The mean index rises by 0.0405 from 656 to 486 nm, for an Abbe number of 24.1, which doesn't count, since the crystal absorbs at or near those wavelengths.", "Sunlight (AM1.5G) offers 12.2 mA/cm² above the band gap of 2.11 eV, of which a film 500 nm thick on a mirror, with no reflection at its front, absorbs 3.2. With only the radiative loss of a perfect absorber with that gap, a film's efficiency would be 5.3%.", "The remaining notes are on the crystal's structure and ground state.", "The lowest calculated mixture of competing phases rests on the fitted energy of Fe, with which that metal's compounds are usually off by 0.1 eV for each of its atoms, and seldom by over 0.3. Alloys and other metal-rich compounds of Fe are left out in r²SCAN+U, and one of them might lower the mixture."]}, "run_times": {"this_property": ["HSE06 single point with band energies, 2 runs (32 atoms, 24 k-points, bands at 4 k-points, spin-polarised): 89 to 99 s each on 16 vCPUs (AMD EPYC).", "PBEsol+U single point, 2 runs (32 atoms, 8 k-points, spin-polarised): 18 to 21 s each on 4 vCPUs (Intel Xeon).", "PBEsol+U search for the lowest filling of the orbitals (32 atoms, 8 k-points, spin-polarised, light settings): 74 s on 4 vCPUs (Intel Xeon 6975P-C).", "r²SCAN+U single point with independent-particle optics (32 atoms, 108 k-points, 219 bands, k·p interpolation between the k-points, spin-polarised): 4.1 min on 16 vCPUs (Intel Xeon).", "r²SCAN+U single point with independent-particle optics (32 atoms, 108 k-points, 1 k-point for the optics, 62 empty bands, spin-polarised): 1.8 min on 16 vCPUs (Intel Xeon).", "Together these used 2.5 vCPU-hours."]}}